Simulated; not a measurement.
{"formula": "PbFe12O19", "space_group": "P6_3/mmc", "property": "the band gap in LAK, TASK, mTASK or HLE17, semilocal stand-ins for a hybrid", "method": {"name": "a meta-GGA made for gaps, starting from the crystal as relaxed in r²SCAN+U (U = 2.5 eV on Fe)", "program": "VASP 6.6.1", "settings": {"functional": "TASK"}, "run_in": "TASK", "in_general": "Each meta-GGA is self-consistent on the ground state's structure and magnetic order, without spin–orbit coupling. Against measured gaps, our mean signed errors for s–p semiconductors and for insulators over 4.5 eV were: TASK +0.1 and −0.5 eV, mTASK +0.4 and +0.5, LAK −0.2 and −2.4, HLE17 −0.3 and −1.7, and r²SCAN −0.6 and −2.5. All were low for oxides with empty d shells, and TASK averaged −0.7 in oxides and fluorides. VASP gives the levels, and our own scripts find the band edges. Any check in GPAW calls Libxc through a wrapper of our own for LAK and HLE17, and makes some of its PAW files afresh.", "caveats": ["With Tl, Pb or Bi, TASK's gaps lay 0.9 eV over the measured ones on average in our 15 tests, partly for want of spin–orbit coupling."]}, "notes": ["With Tl, Pb or Bi, TASK's gaps lay 0.9 eV over the measured ones on average in our 15 tests, partly for want of spin–orbit coupling."], "values": {"band_gap_in_TASK_in_eV": 1.73, "excess_of_the_least_direct_gap_over_the_band_gap_in_TASK_in_eV": 0.3}, "structure": {"cell": {"a": 5.906, "c": 23.056}, "sites": [["Pb", "2c", "1/3", "2/3", 0.25], ["Fe", "2a", 0, 0, 0], ["Fe", "2b", 0, 0, 0.25], ["Fe", "4f", "1/3", "2/3", 0.5272], ["Fe", "4f", "1/3", "2/3", 0.6909], ["Fe", "12k", 0.1687, 0.3374, 0.1091], ["O", "4e", 0, 0, 0.152], ["O", "4f", "1/3", "2/3", 0.0552], ["O", "6h", 0.8178, 0.6356, 0.25], ["O", "12k", 0.1568, 0.3136, 0.5525], ["O", "12k", 0.4966, 0.9932, 0.1507]], "relaxed_in": "r²SCAN+U (U = 2.5 eV on Fe)", "starting_structure": "a calculated one from the Materials Project"}, "notes_on_the_results": {"notes": ["Band gap in TASK, by VASP, on the structure and in the magnetic order that r²SCAN+U gave: 1.73 eV, from the top of the valence bands at a point near k = (0.07, 0, 0) in the majority spin to the bottom of the conduction bands at Γ in the other. At their nearest, the two edges' k-points lie 0.08 Å⁻¹ apart. The least direct gap within one spin is 2.03 eV, at Γ. Here k is in the reciprocal axes of the conventional cell.", "Band gap in r²SCAN+U itself, by our DFT code in the ground state: 1.88 eV, from the top of the valence bands at a point near k = (0.07, 0, 0) in the majority spin to the bottom of the conduction bands at Γ in the other.", "Moments within atomic spheres in TASK: Fe 3.76 to 3.99 μB (r²SCAN+U has 3.75 to 3.96), O 0.03 to 0.39 μB (r²SCAN+U has 0.02 to 0.38)."]}, "run_times": {"this_calculation": ["VASP, TASK ground state and band-edge search, including its r²SCAN start (64 atoms, 16 k-points, spin-polarised): 5.5 h on 16 vCPUs (Intel Xeon)."]}}